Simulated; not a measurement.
{"material": "Y(0001) on Ti-ended Ti₅Si₃(0001) (Mn₅Si₃ structure)", "family": "metal films on silicides and a germanide", "design": {"metal": "Y(0001)", "substrate": "Ti5Si3(0001):Ti"}, "interface": "Y(0001) on Ti-ended Ti₅Si₃(0001) (Mn₅Si₃ structure)", "metal_structure": "hcp", "model": "A clean film on a clean face, at 0 K. It is strained to a common cell with at least six of its atoms to a layer, and never to a smaller one or a multiple of that, even where the two lattices match, so it usually meets the face at many different sites. The work of adhesion is the work to part them, or twice the metal's surface energy if that is less. The contact angle follows from it by the Young–Dupré equation.", "method": "r²SCAN+rVV10 with PAW at 450 eV, in the DFT code. The learned potential PET-MAD searched for the face's reconstruction and the film's placing, and DFT relaxed the lowest that it found, with the ceramic's lower half held and the film's outer layers rigid. There is no dipole correction. Each material's crystal and surface energy, and an insulator's band edges, were calculated once beforehand, and aren't among this design's timed runs.", "check_against_measurements": {"summary": "No measurement of wetting was found for these crystals, so the values are unchecked. On insulating oxides and halides, the same method's changes were 0.73 J/m² off, against 0.84 for predicting none.", "properties": {}}, "warnings": ["This face's ending names its highest atoms, or an ionic crystal's highest cation, which needn't make up its whole outer plane."], "caution": "Some of these results are doubtful; see the notes after them.", "work_of_adhesion_J_per_m2": 2.42, "work_to_part_J_per_m2": 2.67, "work_to_part_before_sides_relax_J_per_m2": 3.05, "work_to_part_by_PET_MAD_J_per_m2": 2.27, "given_back_as_sides_relax_J_per_m2": {"film": 0.3, "ceramic": 0.07}, "contact_angle_degrees": 0, "metal_surface_energy_J_per_m2": 1.21, "ceramic_surface_energy_mean_of_both_faces_J_per_m2": 2.35, "first_layer_above_highest_ceramic_atom_angstrom": 1.81, "first_layer_to_nearest_ceramic_atom": {"Y–Ti": {"least_angstrom": 2.91, "mean_angstrom": 3.04, "film_atoms": 13, "film_atoms_near_the_least": 13, "near_means_within_angstrom": 0.35}, "Y–Si": {"least_angstrom": 3.05, "mean_angstrom": 3.29, "film_atoms": 13, "film_atoms_near_the_least": 9, "near_means_within_angstrom": 0.35}}, "in_the_top_angstrom_of_a_cell_of_the_bare_face": "2 Ti", "area_angstrom2": 143.5, "film_principal_strains": [-0.0263, -0.0263], "angle_as_laid_between_film_shortest_in_plane_bond_and_face_shortest_repeat_degrees": 16.1, "k_mesh": [3, 3, 1], "crystals": ["Ti₅Si₃ is indexed in P63/mcm, with a = 7.432 Å, c = 5.100 Å, as DFT relaxed it. It started from the Crystallography Open Database's entry 1541130, which PET-MAD relaxed first."], "structure_relaxed_by_PET_MAD": {"cell_angstrom": [[0.0, -12.872, 0.0], [11.148, -6.436, 0.0], [0.0, 0.0, 30.521]], "elements": ["Ti", "Ti", "Ti", "Ti", "Ti", "Ti", "Ti", "Ti", "Ti", "Si", "Si", "Si", "Si", "Si", "Si", "Si", "Si", "Si", "Ti", "Ti", "Ti", "Ti", "Ti", "Ti", "Ti", "Ti", "Ti", "Ti", "Ti", "Ti", "Ti", "Ti", "Ti", "Si", "Si", "Si", "Si", "Si", "Si", "Si", "Si", "Si", "Ti", "Ti", "Ti", "Ti", "Ti", "Ti", "Ti", "Ti", "Ti", "Ti", "Ti", "Ti", "Ti", "Ti", "Ti", "Si", "Si", "Si", "Si", "Si", "Si", "Si", "Si", "Si", "Ti", "Ti", "Ti", "Ti", "Ti", "Ti", "Ti", "Ti", "Ti", "Ti", "Ti", "Ti", "Ti", "Ti", "Ti", "Si", "Si", "Si", "Si", "Si", "Si", "Si", "Si", "Si", "Ti", "Ti", "Ti", "Ti", "Ti", "Ti", "Y", "Y", "Y", "Y", "Y", "Y", "Y", "Y", "Y", "Y", "Y", "Y", "Y", "Y", "Y", "Y", "Y", "Y", "Y", "Y", "Y", "Y", "Y", "Y", "Y", "Y", "Y", "Y", "Y", "Y", "Y", "Y", "Y", "Y", "Y", "Y", "Y", "Y", "Y", "Y", "Y", "Y", "Y", "Y", "Y", "Y", "Y", "Y", "Y", "Y", "Y", "Y"], "positions_angstrom": [[1.872, -12.871, 5.673], [9.304, -12.871, 5.673], [5.588, -6.435, 5.673], [2.779, -8.059, 5.672], [10.211, -8.059, 5.672], [6.495, -14.495, 5.672], [6.495, -11.248, 5.672], [2.78, -4.812, 5.672], [10.211, -17.684, 5.672], [4.559, -12.871, 5.5], [0.844, -6.435, 5.5], [8.275, -6.435, 5.5], [1.438, -10.383, 5.5], [8.869, -10.383, 5.5], [5.153, -3.947, 5.5], [5.153, -8.924, 5.503], [1.437, -2.487, 5.503], [8.869, -15.36, 5.503], [3.716, -10.727, 6.614], [0.0, -4.291, 6.614], [7.432, -17.163, 6.614], [0.002, -8.58, 6.614], [7.434, -8.58, 6.614], [3.718, -15.016, 6.614], [5.597, -12.871, 8.087], [1.881, -6.435, 8.087], [9.313, -6.435, 8.087], [0.918, -11.282, 8.088], [8.35, -11.282, 8.088], [4.634, -4.845, 8.088], [4.635, -8.026, 8.089], [0.919, -1.59, 8.089], [8.351, -14.462, 8.089], [2.946, -12.872, 8.052], [10.378, -12.872, 8.052], [6.662, -6.436, 8.052], [2.244, -8.986, 8.053], [9.676, -8.986, 8.053], [5.96, -15.422, 8.053], [5.96, -10.321, 8.052], [2.244, -3.885, 8.052], [9.676, -16.757, 8.052], [-0.0, -8.581, 9.327], [7.432, -8.581, 9.327], [3.716, -2.145, 9.327], [3.716, -10.727, 9.327], [-0.0, -4.291, 9.327], [7.432, -4.291, 9.327], [1.857, -12.874, 10.614], [9.282, -12.876, 10.629], [5.563, -6.434, 10.602], [2.799, -8.033, 10.603], [10.22, -8.044, 10.614], [6.508, -14.473, 10.628], [6.509, -11.27, 10.631], [2.791, -4.838, 10.606], [10.221, -17.699, 10.618], [4.524, -12.873, 10.609], [0.784, -6.439, 10.662], [8.213, -6.433, 10.573], [1.472, -10.33, 10.576], [8.887, -10.354, 10.607], [5.18, -3.893, 10.661], [5.187, -8.975, 10.661], [1.465, -2.545, 10.576], [8.887, -15.392, 10.607], [3.708, -10.784, 11.951], [11.104, -10.692, 11.954], [7.486, -4.272, 11.95], [-0.037, -8.632, 11.949], [7.496, -8.587, 11.948], [3.688, -14.962, 11.949], [5.518, -12.861, 13.158], [1.867, -6.441, 13.181], [9.326, -6.439, 12.962], [0.913, -11.291, 12.971], [8.401, -11.214, 13.158], [4.633, -4.83, 13.18], [4.65, -8.031, 13.179], [0.912, -1.573, 12.964], [8.382, -14.541, 13.155], [2.874, -12.868, 13.474], [10.347, -12.895, 13.224], [6.645, -6.423, 13.155], [2.266, -8.976, 13.153], [9.719, -8.924, 13.484], [5.956, -15.387, 13.219], [5.99, -10.332, 13.221], [2.237, -3.901, 13.163], [9.705, -16.823, 13.472], [11.265, -15.028, 14.45], [7.38, -8.476, 14.45], [3.657, -2.24, 14.452], [3.715, -10.63, 14.446], [0.083, -4.346, 14.448], [7.344, -4.339, 14.443], [1.086, -1.678, 16.101], [2.619, -4.816, 16.139], [5.673, -6.294, 16.137], [9.171, -6.539, 16.091], [2.871, -8.199, 16.134], [5.958, -9.921, 16.494], [9.314, -9.947, 16.555], [3.963, -12.714, 16.554], [7.445, -12.878, 15.734], [10.738, -13.082, 16.503], [5.612, -15.63, 16.495], [9.03, -15.973, 16.551], [0.92, -11.104, 16.108], [10.596, -8.356, 19.309], [0.372, -5.244, 19.315], [3.724, -6.441, 19.194], [7.165, -7.63, 19.048], [0.979, -8.831, 19.055], [4.363, -9.943, 19.311], [7.912, -10.976, 19.341], [1.946, -12.41, 19.313], [5.55, -13.425, 19.346], [8.851, -14.247, 19.343], [3.03, -2.869, 19.054], [6.434, -4.142, 19.308], [9.779, -17.872, 19.307], [1.437, -1.494, 22.179], [2.294, -4.96, 22.179], [5.724, -5.95, 22.179], [9.154, -6.94, 22.179], [3.152, -8.425, 22.179], [6.582, -9.415, 22.179], [10.012, -10.406, 22.179], [4.009, -11.891, 22.179], [7.439, -12.881, 22.179], [10.869, -13.871, 22.179], [4.867, -15.356, 22.179], [8.297, -16.347, 22.179], [0.579, -10.901, 22.179], [10.584, -8.425, 25.021], [0.293, -5.455, 25.021], [3.723, -6.445, 25.021], [7.153, -7.435, 25.021], [1.151, -8.92, 25.021], [4.581, -9.91, 25.021], [8.011, -10.901, 25.021], [2.008, -12.386, 25.021], [5.438, -13.376, 25.021], [8.868, -14.366, 25.021], [2.866, -2.979, 25.021], [6.296, -3.97, 25.021], [9.726, -17.832, 25.021]]}, "structure_relaxed_by_DFT": {"cell_angstrom": [[0.0, -12.872, 0.0], [11.148, -6.436, 0.0], [0.0, 0.0, 30.521]], "elements": ["Ti", "Ti", "Ti", "Ti", "Ti", "Ti", "Ti", "Ti", "Ti", "Si", "Si", "Si", "Si", "Si", "Si", "Si", "Si", "Si", "Ti", "Ti", "Ti", "Ti", "Ti", "Ti", "Ti", "Ti", "Ti", "Ti", "Ti", "Ti", "Ti", "Ti", "Ti", "Si", "Si", "Si", "Si", "Si", "Si", "Si", "Si", "Si", "Ti", "Ti", "Ti", "Ti", "Ti", "Ti", "Ti", "Ti", "Ti", "Ti", "Ti", "Ti", "Ti", "Ti", "Ti", "Si", "Si", "Si", "Si", "Si", "Si", "Si", "Si", "Si", "Ti", "Ti", "Ti", "Ti", "Ti", "Ti", "Ti", "Ti", "Ti", "Ti", "Ti", "Ti", "Ti", "Ti", "Ti", "Si", "Si", "Si", "Si", "Si", "Si", "Si", "Si", "Si", "Ti", "Ti", "Ti", "Ti", "Ti", "Ti", "Y", "Y", "Y", "Y", "Y", "Y", "Y", "Y", "Y", "Y", "Y", "Y", "Y", "Y", "Y", "Y", "Y", "Y", "Y", "Y", "Y", "Y", "Y", "Y", "Y", "Y", "Y", "Y", "Y", "Y", "Y", "Y", "Y", "Y", "Y", "Y", "Y", "Y", "Y", "Y", "Y", "Y", "Y", "Y", "Y", "Y", "Y", "Y", "Y", "Y", "Y", "Y"], "positions_angstrom": [[1.872, -12.871, 5.673], [9.304, -12.871, 5.673], [5.588, -6.435, 5.673], [2.779, -8.059, 5.672], [10.211, -8.059, 5.672], [6.495, -14.495, 5.672], [6.495, -11.248, 5.672], [2.78, -4.812, 5.672], [10.211, -17.684, 5.672], [4.559, -12.871, 5.5], [0.844, -6.435, 5.5], [8.275, -6.435, 5.5], [1.438, -10.383, 5.5], [8.869, -10.383, 5.5], [5.153, -3.947, 5.5], [5.153, -8.924, 5.503], [1.437, -2.487, 5.503], [8.869, -15.36, 5.503], [3.716, -10.727, 6.614], [0.0, -4.291, 6.614], [7.432, -17.163, 6.614], [0.002, -8.58, 6.614], [7.434, -8.58, 6.614], [3.718, -15.016, 6.614], [5.597, -12.871, 8.087], [1.881, -6.435, 8.087], [9.313, -6.435, 8.087], [0.918, -11.282, 8.088], [8.35, -11.282, 8.088], [4.634, -4.845, 8.088], [4.635, -8.026, 8.089], [0.919, -1.59, 8.089], [8.351, -14.462, 8.089], [2.946, -12.872, 8.052], [10.378, -12.872, 8.052], [6.662, -6.436, 8.052], [2.244, -8.986, 8.053], [9.676, -8.986, 8.053], [5.96, -15.422, 8.053], [5.96, -10.321, 8.052], [2.244, -3.885, 8.052], [9.676, -16.757, 8.052], [0.0, -8.581, 9.327], [7.432, -8.581, 9.327], [3.716, -2.145, 9.327], [3.716, -10.727, 9.327], [0.0, -4.291, 9.327], [7.432, -4.291, 9.327], [1.859, -12.874, 10.619], [9.286, -12.874, 10.581], [5.568, -6.435, 10.588], [2.791, -8.04, 10.588], [10.217, -8.043, 10.618], [6.505, -14.476, 10.58], [6.509, -11.266, 10.579], [2.79, -4.832, 10.587], [10.222, -17.696, 10.619], [4.526, -12.872, 10.56], [0.778, -6.437, 10.648], [8.218, -6.432, 10.567], [1.469, -10.336, 10.57], [8.886, -10.354, 10.562], [5.184, -3.889, 10.65], [5.188, -8.98, 10.651], [1.463, -2.539, 10.569], [8.886, -15.39, 10.562], [3.695, -10.8, 11.93], [11.096, -10.671, 11.932], [7.505, -4.273, 11.93], [-0.038, -8.644, 11.918], [7.512, -8.582, 11.918], [3.681, -14.947, 11.919], [5.499, -12.865, 13.068], [1.847, -6.446, 13.101], [9.301, -6.434, 12.938], [0.927, -11.271, 12.945], [8.406, -11.199, 13.071], [4.644, -4.814, 13.101], [4.659, -8.048, 13.101], [0.926, -1.601, 12.942], [8.394, -14.551, 13.065], [2.838, -12.872, 13.61], [10.317, -12.897, 13.17], [6.641, -6.421, 13.18], [2.267, -8.975, 13.182], [9.732, -8.888, 13.609], [5.968, -15.358, 13.165], [6.012, -10.359, 13.161], [2.244, -3.911, 13.178], [9.731, -16.85, 13.594], [11.253, -14.948, 14.427], [7.317, -8.525, 14.424], [3.728, -2.274, 14.425], [3.797, -10.61, 14.411], [0.066, -4.412, 14.412], [7.295, -4.28, 14.411], [1.084, -1.685, 16.031], [2.638, -4.802, 16.07], [5.681, -6.316, 16.072], [9.162, -6.53, 16.021], [2.846, -8.189, 16.069], [5.924, -10.003, 16.509], [9.303, -9.879, 16.544], [3.912, -12.754, 16.547], [7.44, -12.881, 15.602], [10.682, -12.997, 16.517], [5.704, -15.62, 16.516], [9.1, -15.996, 16.545], [0.943, -11.096, 16.035], [10.598, -8.343, 19.243], [0.411, -5.221, 19.295], [3.723, -6.44, 19.102], [7.201, -7.677, 18.959], [0.916, -8.833, 18.963], [4.324, -9.921, 19.289], [7.948, -10.999, 19.278], [1.932, -12.41, 19.247], [5.553, -13.38, 19.286], [8.813, -14.262, 19.281], [3.053, -2.814, 18.963], [6.437, -4.185, 19.29], [9.789, -17.883, 19.242], [1.436, -1.493, 22.118], [2.294, -4.959, 22.118], [5.724, -5.949, 22.118], [9.154, -6.939, 22.118], [3.151, -8.424, 22.118], [6.581, -9.415, 22.118], [10.011, -10.405, 22.118], [4.008, -11.89, 22.118], [7.439, -12.88, 22.118], [10.869, -13.87, 22.118], [4.866, -15.356, 22.118], [8.296, -16.346, 22.118], [0.578, -10.9, 22.118], [10.583, -8.424, 24.96], [0.293, -5.454, 24.96], [3.723, -6.444, 24.96], [7.153, -7.434, 24.96], [1.15, -8.92, 24.96], [4.58, -9.91, 24.96], [8.01, -10.9, 24.96], [2.008, -12.385, 24.96], [5.438, -13.375, 24.96], [8.868, -14.366, 24.96], [2.865, -2.979, 24.96], [6.295, -3.969, 24.96], [9.725, -17.831, 24.96]]}, "work_of_adhesion_is_capped": "The calculated work to part is larger than the metal's own work of cohesion, so the work of adhesion is the latter. The work to part is the interface's, and a margin of under about 0.1 J/m² doesn't settle which would break first.", "notes_on_the_results": {"known_limit": "The work to part is the strained film's, while the metal's surface energy is the unstrained one. The contact angle, the cap on the work of adhesion and any interface energy therefore mix the two, and may be biased where the strain changes the film's area by over 5%, as it does in this cell. The size of that bias wasn't calculated. ", "warnings": ["The first layer's atoms have moved sideways against one another by 0.7 Å in rms, so that layer has turned or rearranged under the rest of the film, and the results are for that structure. In PET-MAD this placing takes 2.27 J/m² to part, against a median of 2.27 for all 16."]}, "run_times": ["search of a film's placings with PET-MAD (148 atoms): 113 s on 16 vCPUs (AMD EPYC).", "r²SCAN+rVV10 relaxation of a slab (148 atoms): 283 s on 60 vCPUs (Intel Xeon).", "r²SCAN+rVV10 relaxation of a slab, 4 runs (52 to 96 atoms): 32 to 2,622 s each on 16 vCPUs (AMD EPYC, Intel Xeon)."]}